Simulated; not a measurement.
{"formula": "Cu3AsS4", "space_group": "I-42m", "property": "point defect", "of": {"defect": "Cu on As's site"}, "method": {"name": "r²SCAN supercell at one k-point, searched from several starting structures in PBEsol, corrected for its size, and set against HSE06's band edges", "program": "VASP 6.6.1, with our DFT code for the band edges and the permittivity, our DFT code for the search for higher spins, and pydefect 0.10.1 for the correction", "known_error": "This sort of defect wasn't checked systematically, but donors' levels deeper than 0.1 eV were 0.4 eV from measured ones on average, and anion vacancies' 0.6 eV; formation energies were 0.5 eV off for Schottky and Frenkel pairs, nearly all in halides, and a like calculation of neutral oxygen vacancies was 0.8 eV off; those tests had no host whose gap r²SCAN closes."}, "notes": ["Charges from 0 to −4 were calculated, in a supercell of 48 atoms whose images lie 9.8 Å apart. There, at one mean-value k-point, away from Γ, VASP relaxed twelve defect structures with PBEsol, and then, with r²SCAN, the best at each charge that the defect held. A relaxation stops, often at its first step in the second functional, once it is predicted to gain under 4 meV more in the first or 8 meV in the second, and that gain is counted. One that runs out of steps may have up to 50 meV left. The size correction (after Kumagai and Oba) uses a static permittivity of 15.9 to 16.4 by axis, from our DFT code's perturbation theory with r²SCAN. That functional gives this crystal next to no gap, so the permittivity is a rough one, from a coarse k-mesh that avoids the points of high symmetry.", "Only the nearest neighbours are listed, so longer bonds may be left out.", "The remaining notes are on the crystal's structure and ground state.", "r²SCAN puts Cu's and Ag's filled d levels too high, so such a compound's gap is typically 0.6 to 1.1 eV too narrow, and can close."], "caution": "Some of these results are doubtful; see the notes after them.", "values": {"host_band_gap_eV": 0.73, "stable_charges": null, "transition_levels": null, "formation_energy_with_fermi_level_at_valence_band_top_eV": {"0": null, "-2": 1.55}, "formation_energy_with_fermi_level_in_mid_gap_eV": null, "growth_for_these_energies": {"favours_the_defect": "most", "chemical_potentials_from_elements_at_0_K_eV": {"Cu": -0.58, "As": -0.7}, "in_equilibrium_with": ["the phases into which the crystal would decompose, in its place", "solid CuS from our own calculations"]}}, "structure": {"cell": {"a": 5.259, "c": 10.481}, "sites": [["Cu", "2a", 0, 0, 0], ["Cu", "4d", 0, 0.5, 0.25], ["As", "2b", 0, 0, 0.5], ["S", "8i", 0.2531, 0.2531, 0.1258]], "relaxed_in": "r²SCAN", "starting_structure": "a calculated one from the Materials Cloud three-dimensional crystals database, as copied in the data set Massive Atomic Diversity"}, "ground_state": {"method": "r²SCAN", "program": "our DFT code", "energy_above_hull_meV_per_atom": 22, "magnetic_order": "none"}, "notes_on_the_results": {"notes": ["Aligned by the mean electrostatic potential, HSE06's valence-band top lies 0.61 eV below r²SCAN's, and its conduction-band bottom 0.10 eV above r²SCAN's, whose gap is 0.01 eV with the supercell's settings. Since its bands meet or nearly do, r²SCAN's edges needn't be the same states as HSE06's, so whatever rests on them is rough. Unless it is said below, a deep level stays put while those edges move, so its depth changes by that edge's shift.", "It isn't known whether the defect can turn negative.", "At a charge of 0, it has 4 S at 2.25 Å, where As had 4 S at 2.26 Å.", "These energies put the crystal 22 meV per atom above its competing phases of other formulas, which is within the functional's error, so it is taken as level with them, which narrows the chemical potentials' range or fixes them.", "Where a closed shell's last filled and first empty orbitals lay close in energy and were at least partly localised, our DFT code relaxed it in r²SCAN both without spin and as a triplet. For the charge of 0, where they lay 0.23 eV apart, the triplet lies 0.73 eV higher than the closed shell once the spread carriers have moved with the band edges (0.12 eV higher before). So the spin at 0 is unsure in r²SCAN. For the charge of −2, where they lay 0.17 eV apart, the triplet lies 0.16 eV higher than the closed shell once the spread carriers have moved with the band edges (0.05 eV higher before). So the spin at −2 is unsure in r²SCAN. No state with opposed spins and no net moment was sought.", "Where Cu has a partly filled d or f shell, its levels are less sure, since r²SCAN misplaces such a shell. No run was made at a positive charge, since the search stops where PBEsol shows no level of the defect's own for more holes, so such a state isn't ruled out.", "This method gives each carrier all of its band edge's move from r²SCAN to HSE06, or none of it, though a carrier may really take a part. Carriers that several atoms near the defect share are given none, which may leave the calculated state too low at a charge of 0 and −1. So the energy at a charge of 0 or −1 turns on that, and isn't settled. That leaves the list of stable charges and the formation energy in mid-gap unsettled.", "With the Fermi level at the valence-band top, the formation energy is 3.75 eV at a charge of −4. By these runs that charge is never stable, and in a larger cell the defect may not keep it.", "With two or more holes, this defect may have a lower structure than the search found, since the atoms around it can then bond or move in more ways than were tried. So the values that this is likeliest to change aren't given, and the others are for the structures that were found."]}, "run_times": {"this_property": ["Our DFT code, r²SCAN single point, 2 runs (8 atoms): 7 s (75 k-points) and 11 s (245 k-points) on 4 vCPUs (AMD EPYC).", "Our DFT code, r²SCAN single point with band energies, 3 runs (8 atoms, 147 k-points): from 12 s (bands at 4 k-points) to 22 s (bands at 90 k-points) on 4 vCPUs (AMD EPYC), summing to 47 s.", "Our DFT code, r²SCAN single point with band energies (8 atoms, 147 k-points, bands at 463 k-points): 17 s on 16 vCPUs (AMD EPYC).", "Our DFT code, HSE06 single point with band energies, 2 runs (8 atoms, 5×5×5 k-mesh): 54 s (bands at 3 k-points) and 58 s (bands at 4 k-points) on 16 vCPUs (AMD EPYC).", "Our DFT code, HSE06 single point (8 atoms, 5×5×5 k-mesh): 28 s on 16 vCPUs (AMD EPYC).", "Our DFT code, r²SCAN DFPT permittivity and Born charges with their ground state (8 atoms, 75 k-points): 3.4 min on 4 vCPUs (AMD EPYC).", "Our DFT code, r²SCAN DFPT Γ-point phonons with their ground state (8 atoms, 75 k-points): 24 min on 4 vCPUs (AMD EPYC).", "pydefect, finite-size charge corrections, 13 runs: 2 to 3 s each on 4 vCPUs, summing to 34 s.", "Our DFT code, r²SCAN relaxation of a supercell's atoms, to compare its spins, 4 runs (48 atoms, 1 k-point): from 34 s (2 steps) to 3.6 min (spin-polarised, 3 steps) on 4 vCPUs (Intel Xeon), summing to 6.8 min.", "Its runs, timed or not, include those on the perfect crystal, and any on an element, but not those behind its hull of competing phases."]}}